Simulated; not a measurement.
{"formula": "Mg2FeB6", "space_group": "Pbam", "property": "magnetic ground state among collinear orders", "method": {"name": "r²SCAN", "program": "dft", "known_error": "On metals of V to Ni other than oxides and halides in our tests, it told rightly whether a magnet has a net moment or is an antiferromagnet in 82 of 96, made strong magnets' net moments 14% too large on average, and gave moments to 13 of 22 that have no magnetic order. Its competing phases and elements may have used any of our builds. Put on one zero, their energies agreed within 0.13 meV per atom in nine of ten, but about one magnetic run in fifty ended in another state."}, "notes": ["The moments are spins alone, and a site's is that within a sphere whose radius is about 0.4 of its atom's shortest bond.", "r²SCAN puts the magnetic metals Cr, Fe and Co too low in energy beside many of their compounds, so one that has been made can seem unstable, most of all where that element is among its competing phases.", "Plain r²SCAN's moments in the antiferromagnetic metals that we tested were about right where the measured ones are large, but 1 to 2 μB too high where those are about 2 μB or less. Plain r²SCAN also gives moments, small or large, to many metals that have no magnetic order."], "caution": "Some of these results are doubtful; see the notes after them.", "values": {"magnetic_order": "antiferromagnetic", "kind_of_order_is_decided_in_this_method": true, "net_moment_μB_per_formula_unit": 0.0, "site_moments_μB": {"Fe": [0.73, -0.73]}, "list_of_orders": [{"order": "the ground state's order (spins opposed in all of the Fe–Fe pairs at 4.64 Å and all at 4.68 Å)", "energy_meV_per_magnetic_atom": -23}, {"order": "spins opposed in half of the Fe–Fe pairs at 4.64 Å and all at 4.68 Å (0.5 μB on Fe)", "energy_meV_per_magnetic_atom": -9.4}, {"order": "spins opposed in half of the Fe–Fe pairs at 4.64 Å and none at 4.68 Å (0.3 to 0.6 μB on Fe)", "energy_meV_per_magnetic_atom": -4.9}, {"order": "spins opposed in none of the Fe–Fe pairs at 4.64 Å and all at 4.68 Å (0.5 μB on Fe)", "energy_meV_per_magnetic_atom": -2.8}, {"order": "no moments", "energy_meV_per_magnetic_atom": 0}]}, "structure": {"cell": {"a": 8.781, "b": 10.976, "c": 3.267}, "sites": [["Mg", "4g", 0.0572, 0.1325, 0], ["Mg", "4g", 0.1719, 0.4142, 0], ["Fe", "4g", 0.1422, 0.6806, 0], ["B", "4h", 0.0174, 0.2891, 0.5], ["B", "4h", 0.0556, 0.5658, 0.5], ["B", "4h", 0.0956, 0.9739, 0.5], ["B", "4h", 0.1314, 0.8172, 0.5], ["B", "4h", 0.2048, 0.238, 0.5], ["B", "4h", 0.2469, 0.081, 0.5]], "relaxed_in": "r²SCAN", "starting_structure": "a calculated one from the Open Quantum Materials Database"}, "ground_state": {"method": "r²SCAN", "program": "dft", "energy_above_hull_meV_per_atom": 1}, "notes_on_the_results": {"notes": ["By their coarse meshes of k-points, the list's energies can be several meV off.", "Spins are parallel out to 3.27 Å, and opposed in all of the Fe–Fe pairs at 4.65 Å and in all at 4.69 Å. The spins form alternating (010) layers, 1.5 to 4.0 Å apart.", "This is the lowest state found from 19 collinear starts. The list's distances and energies, per Fe, are from rougher runs with fewer k-points, on the structure relaxed from parallel spins. With the two compared states relaxed and with the full k-points, this state lies 25 meV per Fe below parallel spins."]}}